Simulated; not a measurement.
{"formula": "SrNb2O6", "space_group": "C2/m", "property": "core-level shift in X-ray photoemission", "of": {"line": "O 1s", "reference": "IrO₂, in space group 136"}, "method": {"name": "r²SCAN without spin–orbit coupling, with a core electron taken out of one atom in a supercell of 54 atoms, and the valence electrons relaxed (ΔSCF). Our own script subtracts the reference crystal's result", "program": "VASP 6.6.1, with our DFT code and pydefect 0.10.1 for a charged supercell's images", "known_error": "In our tests on 16 lines of oxides with a gap, 11 shifts were 0.4 to 1.5 eV above the measured ones, by 1.1 on average, and the others, which were Ti's and those of the narrow-gap Bi₂O₂Se, were up to 0.8 below them."}, "notes": ["The hole leaves the supercell charged. The screening part includes a correction of +0.58 eV for its periodic images, with the electrons' permittivity of 3.4 to 4.1 that our DFT code gives in r²SCAN.", "Counted from the valence band's top, as the known error's measurements of such crystals are too, a shift tells as much of that top as of the atom's charge. Counted from the Fermi level, as most spectra are, the line would lie higher by up to that top's real distance from the conduction band. The top is r²SCAN's, whose error differs between kinds of state, so a small shift between two crystals with unlike tops may be the functional's.", "The sites of O are numbered as the structure lists them, and a value without a site is the mean over its atoms.", "A positive shift is a higher binding energy than the reference's. The initial-state part is from the level's depth in the ground state, and the screening part is positive where the hole is screened less well than in the reference. Satellites, vibrations and surfaces are left out.", "The level's depth is from the crystal's own cell, and the screening part from two runs of the supercell with the same settings, with the hole and without. There the hole's atom is a species of its own, and the others may have softer PAW files.", "The reference was calculated at its measured structure.", "The remaining notes are on the crystal's structure and ground state.", "In a wide-gap oxide of Ti, V, Nb, Ta, Mo or W, the gap in r²SCAN is typically 0 to 15% below the measured edge of absorption, by our tests."], "values": {"binding_energy_from_the_valence_band_top_eV": 527.67, "binding_energy_shift_eV": -2.33, "initial_state_part_eV": -3.78, "screening_part_eV": 1.45, "binding_energy_from_the_valence_band_top_by_site_eV": {"O1": 527.55, "O2": 528.01, "O3": 527.46}, "binding_energy_shift_by_site_eV": {"O1": -2.45, "O2": -1.99, "O3": -2.54}, "initial_state_part_by_site_eV": {"O1": -3.89, "O2": -3.48, "O3": -3.97}, "screening_part_by_site_eV": {"O1": 1.44, "O2": 1.49, "O3": 1.43}, "counted_from": "the valence band's top", "reference_counted_from": "the Fermi level"}, "structure": {"cell": {"a": 9.989, "b": 3.868, "c": 7.539, "beta": 114.58}, "sites": [["Sr", "2a", 0, 0, 0], ["Nb", "4i", 0.1776, 0, 0.6214], ["O", "4i", 0.0153, 0, 0.6775], ["O", "4i", 0.3, 0, 0.4342], ["O", "4i", 0.3266, 0, 0.8626]], "relaxed_in": "r²SCAN", "starting_structure": "a calculated one from the Alexandria database"}, "ground_state": {"method": "r²SCAN", "program": "our DFT code", "energy_above_hull_meV_per_atom": 23, "magnetic_order": "none"}, "notes_on_the_results": {"notes": ["The remaining notes are on the crystal's structure and ground state.", "The crystal lies 23 meV per atom above another structure of this formula, a measured one (COD 1530911) in space group P2_1/c."]}, "run_times": {"this_property": ["Our DFT code, r²SCAN DFPT permittivity and Born charges with their ground state (9 atoms, 72 k-points, further k-points of its own for the field's response): 11 s on 16 vCPUs (AMD EPYC).", "pydefect, image-charge correction: 2 s on 4 vCPUs (AMD EPYC).", "Its runs, timed or not, include those on its reference."]}}